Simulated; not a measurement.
{"property": "hyperfine couplings of a paramagnetic defect, as ESR and ENDOR would see them", "host": "bixbyite Y₂O₃", "formula": "Y2O3", "defect": "Sb on a site of Y", "symbol": "Sb_Y", "charge": -3, "spin_S": "1/2", "lies_on": "site 2 of Y's 2 kinds (6 O at a mean 2.28 Å in the crystal)", "method": "Every coupling is calculated by DFT, and not measured, in the plane-wave PAW program VASP 6.6.1 (a patched build), with the tensors as in Szász, Hornos, Marsman and Gali (Phys. Rev. B 88, 075202). Each is under its method's name: the screened hybrid HSE06; DD-PBE0, an unscreened hybrid with a share of 1/ε∞ = 0.267 of exact exchange (with ε∞ from r²SCAN in our DFT code); the meta-GGA r²SCAN; or the GGA PBEsol. With less exact exchange a trapped carrier tends to spread further. The cell has 160 sites, on r²SCAN's lattice from our DFT code, with the Γ point alone, a cutoff of 400 eV and the PAW files O, Sb_d_GW and Y_sv. The starting structure and the spin came from an earlier search over sites, shapes and spins, in r²SCAN and HSE06 in our DFT code. HSE06 relaxed it at that spin, aiming at forces under 0.05 eV/Å. Each method was then made self-consistent at that one structure and spin, from HSE06's orbitals. The contact term includes VASP's perturbative term for the core's polarisation at O, which VASP finds with a GGA's potential in every method. It leaves out the frozen core's polarisation at Sb and Y. The calculation is scalar-relativistic, with no spin–orbit coupling, and so has no g shift and no orbital term. It has no vibrations either. Nuclear spins, moments and abundances are from EasySpin's table, after Stone (IAEA INDC(NDS)-0658 and 0650).", "lab_check": "For nuclei other than transition-metal guests' own, the method passed its check against 73 measured couplings of 45 centres: HSE06's median error in a coupling's size was 7%, with 65 within 30%. DD-PBE0's was 7%, r²SCAN's 10% and PBEsol's 19%. HSE06's median error in 16 measured quadrupole couplings' sizes was 8%, and 58 of 71 centres had the point group of their source's model. Signs weren't checked, and many of the measured values were read from abstracts or from others' tables. Another 8 measured centres have no finished calculation.", "known_error": "In tests in HSE06 on a few centres, the largest coupling of the atom with the most spin changed by up to 7% in a cell twice as large (5 centres, in SiC, AlN, Si₃N₄ and HfO₂), by up to 3% with a higher cutoff and finer grids (9 centres), and by under 1% when relaxed further (10). In the first two of those tests, weaker couplings changed by up to 11% and 6%. All of those were at the Γ point. For five more centres in smaller cells of InGaZnO₄, In₂O₃ and ZnO, three of them at a mean-value point, the higher cutoff and finer grids changed none by over 4%. In narrower gaps the spin reaches further, and the errors are larger: for Se⁺ in Si, in PBEsol, 512 sites on a mesh changed the nearest Si's coupling by about 20%, and a weaker one by over a factor of two. Each PAW file was tested on a few small radicals or free ions, against all-electron X2C in PySCF in the same functional, with the coupling's operator by our own code. Each isotope below has VASP's error in a for the worst test with s-like spin, and for the worst with pure p or d spin, whose a comes from polarisation alone, where there was such a test. Those errors are percentages of the all-electron HSE06 value, and a positive one lies on the side away from zero. With p or d spin, much of r²SCAN's and PBEsol's difference from HSE06 in a is this error in the core's treatment, so b and the atoms' spins compare the functionals more fairly. The field gradients weren't tested in that way. Quadrupole couplings of B, Zn, Ga, Ge and In may be somewhat off. Searching 47 defects again, with three times the random moves, found a state that was over 0.1 eV lower at 5 of their 154 stable charges (3%), all in oxides.", "definitions": "Couplings are for H = S·A·I, with the state's whole spin S, and include the sign of the isotope's magnetic moment. The isotropic part a is the contact term. The axial part b is half of the dipolar principal value of largest size, so an axial tensor has a + 2b along its axis and a − b across it. At g = 2, 28.0 MHz splits a line by 1 mT. Vzz is the electric field gradient's principal value of largest size, and η is |Vxx − Vyy|/|Vzz|. In the methods other than HSE06, b and Vzz are from the principal values whose axes lie nearest to HSE06's. An atom's spin is the net spin, in electrons, of all the space that is nearer to it than to any other atom, so a vacancy's is shared among its neighbours. The parts by angular momentum are those within its PAW sphere, which misses much of a diffuse orbital and can take in some of a neighbour's. Places are in Å from the defect's middle. They and the axes are in the Cartesian frame of the primitive cell below. A small v is a vacancy.", "notes": ["In the search this charge was never the lowest, at any Fermi level in the gap, so it would be seen only out of equilibrium, as after light or irradiation."], "structure_in_HSE06": {"in_words": "One Sb lies between the sites, with 2 O at 2.15 to 2.16 Å. A 6-fold site of Y is empty, 1.01 Å from the Sb.", "atoms_as_element_x_y_z_spin": ["Sb 0.50 0.00 0.00 0.51", "O 1.26 -1.36 1.49 0.09", "O 1.26 1.36 -1.49 0.09", "O -1.87 1.70 -1.44 0.03", "O -1.87 -1.70 1.44 0.03", "O -1.64 1.61 1.97 0.01", "O -1.64 -1.60 -1.97 0.01"]}, "spin_on_all_atoms_by_element": {"HSE06": {"O": 0.37, "Sb": 0.51, "Y": 0.12}, "DD-PBE0": {"O": 0.37, "Sb": 0.51, "Y": 0.12}, "r²SCAN": {"O": 0.38, "Sb": 0.5, "Y": 0.12}, "PBEsol": {"O": 0.4, "Sb": 0.47, "Y": 0.13}}, "isotopes": {"¹²¹Sb": {"I": "5/2", "γ/2π_MHz/T": 10.255, "Q_barn": -0.543, "natural_abundance_percent": 57.21, "tests_on_radicals": {"with s-like spin": {"all_electron_a_in_HSE06_MHz": 2781, "VASP's_error_percent": {"HSE06": 3, "r²SCAN": -2, "PBEsol": 7}}, "with pure p spin": {"all_electron_a_in_HSE06_MHz": -213, "VASP's_error_percent": {"HSE06": 0, "r²SCAN": 128, "PBEsol": -37}}, "VASP's_error_in_b_in_HSE06_percent": 0}}, "¹⁷O": {"I": "5/2", "γ/2π_MHz/T": -5.774, "Q_barn": -0.0256, "natural_abundance_percent": 0.038, "tests_on_radicals": {"with s-like spin": {"all_electron_a_in_HSE06_MHz": -275, "VASP's_error_percent": {"HSE06": 3, "r²SCAN": 15, "PBEsol": 6}}, "with pure p spin": {"all_electron_a_in_HSE06_MHz": -58.8, "VASP's_error_percent": {"HSE06": 5, "r²SCAN": 69, "PBEsol": 19}}, "VASP's_error_in_b_in_HSE06_percent": 2}}, "⁸⁹Y": {"I": "1/2", "γ/2π_MHz/T": -2.095, "natural_abundance_percent": 100.0, "tests_on_radicals": {"with pure d spin": "none", "with s-like spin": {"all_electron_a_in_HSE06_MHz": -782, "VASP's_error_percent": {"HSE06": 3, "r²SCAN": 4, "PBEsol": 3}}, "VASP's_error_in_b_in_HSE06_percent": 8}}}, "about_the_shells": "No symmetry was imposed on the runs. The approximate point group has those of the crystal's operations that keep the nearby atoms within 0.07 Å (0.2 Å in a flexible network, if its bonds match), and the main spins and their couplings within 15%, in HSE06 or on a mesh if one was run. Spins and tensors are averaged over it, since the supercell and its k-point often have less symmetry than the defect. Where they split like nuclei by more than that, the group found is too low. A shell is the nuclei of one element that lie about as far from the defect's middle and whose principal values match within about 5% of the largest, by symmetry or by chance. Its values are their mean, and its place, neighbours and axis are those of one of them. Only the defect's own atoms, those with the most spin and the most strongly coupled are given, and none that lies nearly as close to the defect's image in the next cell. The values are for one frozen structure, whose spin can be gathered on fewer atoms than ESR finds. A real centre that hops or tunnels between like distortions shows their average, and one on another of the host's sites may differ.", "approximate_point_group": "C2", "shells": [{"nucleus": "¹²¹Sb", "count": 1, "role": "the defect's own and the one with the most spin in HSE06", "place_Å": "0.50 0.00 0.00", "neighbours": "2 O at 2.15 to 2.16 Å", "spin_on_each_atom": {"HSE06": 0.511, "DD-PBE0": 0.511, "r²SCAN": 0.502, "PBEsol": 0.469}, "spin_in_its_sphere_in_HSE06": {"s": -0.003, "p": 0.276, "d": 0.01, "f": 0.002}, "isotropic_a_MHz": {"HSE06": -436, "DD-PBE0": -430, "r²SCAN": -584, "PBEsol": -275}, "axial_b_MHz": {"HSE06": 408, "DD-PBE0": 410, "r²SCAN": 404, "PBEsol": 370}, "principal_values_in_HSE06_MHz": [-854, -834, 380], "axis_of_b_in_HSE06": "1.00 0.00 0.00", "quadrupole_coupling_eQVzz/h_MHz": {"HSE06": 843, "DD-PBE0": 849, "r²SCAN": 818, "PBEsol": 762}, "η_in_HSE06": 0.93}, {"nucleus": "¹⁷O", "count": 2, "place_Å": "1.26 -1.36 1.49", "from_the_nearest_atom_with_the_most_spin_Å": 2.15, "neighbours": "1 Sb at 2.15 Å and 3 Y at 2.15 to 2.18 Å", "spin_on_each_atom": {"HSE06": 0.091, "DD-PBE0": 0.091, "r²SCAN": 0.093, "PBEsol": 0.094}, "spin_in_its_sphere_in_HSE06": {"s": 0.003, "p": 0.059}, "isotropic_a_MHz": {"HSE06": -24.3, "DD-PBE0": -24.5, "r²SCAN": -29.1, "PBEsol": -20.2}, "core's_part_of_a_in_HSE06_MHz": 10.1, "axial_b_MHz": {"HSE06": -13.1, "DD-PBE0": -13.1, "r²SCAN": -13.8, "PBEsol": -12.7}, "principal_values_in_HSE06_MHz": [-50.5, -11.8, -10.7], "axis_of_b_in_HSE06": "-0.38 -0.60 0.70", "quadrupole_coupling_eQVzz/h_MHz": {"HSE06": -2.22, "DD-PBE0": -2.21, "r²SCAN": -2.28, "PBEsol": -2.24}, "η_in_HSE06": 0.35}, {"nucleus": "¹⁷O", "count": 2, "place_Å": "3.64 1.55 1.29", "from_the_nearest_atom_with_the_most_spin_Å": 3.73, "neighbours": "4 Y at 2.19 to 2.33 Å", "spin_on_each_atom": {"HSE06": 0.048, "DD-PBE0": 0.048, "r²SCAN": 0.049, "PBEsol": 0.049}, "spin_in_its_sphere_in_HSE06": {"s": 0.002, "p": 0.019}, "isotropic_a_MHz": {"HSE06": -15.5, "DD-PBE0": -15.7, "r²SCAN": -17.6, "PBEsol": -14.0}, "core's_part_of_a_in_HSE06_MHz": 3.07, "axial_b_MHz": {"HSE06": -4.02, "DD-PBE0": -4.06, "r²SCAN": -4.53, "PBEsol": -4.08}, "principal_values_in_HSE06_MHz": [-23.5, -11.6, -11.4], "axis_of_b_in_HSE06": "0.80 0.43 0.41", "quadrupole_coupling_eQVzz/h_MHz": {"HSE06": -0.56, "DD-PBE0": -0.57, "r²SCAN": -0.61, "PBEsol": -0.52}, "η_in_HSE06": 0.41}, {"nucleus": "¹⁷O", "count": 2, "place_Å": "-1.87 1.70 -1.44", "from_the_nearest_atom_with_the_most_spin_Å": 3.26, "neighbours": "3 Y at 2.20 to 2.23 Å", "spin_on_each_atom": {"HSE06": 0.028, "DD-PBE0": 0.028, "r²SCAN": 0.029, "PBEsol": 0.03}, "spin_in_its_sphere_in_HSE06": {"s": 0.002, "p": 0.016}, "isotropic_a_MHz": {"HSE06": -12.6, "DD-PBE0": -12.7, "r²SCAN": -14.4, "PBEsol": -11.5}, "core's_part_of_a_in_HSE06_MHz": 2.52, "axial_b_MHz": {"HSE06": -3.26, "DD-PBE0": -3.27, "r²SCAN": -3.59, "PBEsol": -3.41}, "principal_values_in_HSE06_MHz": [-19.1, -9.43, -9.28], "axis_of_b_in_HSE06": "-0.59 0.62 -0.51", "quadrupole_coupling_eQVzz/h_MHz": {"HSE06": -0.77, "DD-PBE0": -0.77, "r²SCAN": -0.79, "PBEsol": -0.69}, "η_in_HSE06": 0.75}, {"nucleus": "⁸⁹Y", "count": 2, "place_Å": "2.48 0.06 2.63", "from_the_nearest_atom_with_the_most_spin_Å": 3.29, "neighbours": "6 O at 2.18 to 2.37 Å", "spin_on_each_atom": {"HSE06": 0.032, "DD-PBE0": 0.032, "r²SCAN": 0.031, "PBEsol": 0.034}, "spin_in_its_sphere_in_HSE06": {"s": 0.001, "p": 0.004, "d": 0.014, "f": 0.001}, "isotropic_a_MHz": {"HSE06": -5.77, "DD-PBE0": -5.81, "r²SCAN": -4.75, "PBEsol": -6.81}, "axial_b_MHz": {"HSE06": -0.72, "DD-PBE0": -0.73, "r²SCAN": -0.78, "PBEsol": -0.71}, "principal_values_in_HSE06_MHz": [-7.21, -5.2, -4.9], "axis_of_b_in_HSE06": "0.42 -0.31 0.85"}, {"nucleus": "¹⁷O", "count": 2, "place_Å": "-1.64 -1.60 -1.97", "from_the_nearest_atom_with_the_most_spin_Å": 3.32, "neighbours": "3 Y at 2.12 to 2.19 Å", "spin_on_each_atom": {"HSE06": 0.009, "DD-PBE0": 0.008, "r²SCAN": 0.009, "PBEsol": 0.01}, "spin_in_its_sphere_in_HSE06": {"p": 0.003}, "isotropic_a_MHz": {"HSE06": -3.65, "DD-PBE0": -3.63, "r²SCAN": -4.03, "PBEsol": -3.79}, "core's_part_of_a_in_HSE06_MHz": 0.47, "axial_b_MHz": {"HSE06": -0.85, "DD-PBE0": -0.86, "r²SCAN": -0.99, "PBEsol": -0.85}, "principal_values_in_HSE06_MHz": [-5.35, -2.88, -2.71], "axis_of_b_in_HSE06": "0.30 0.66 0.69", "quadrupole_coupling_eQVzz/h_MHz": {"HSE06": 1.0, "DD-PBE0": 1.03, "r²SCAN": 1.14, "PBEsol": 1.1}, "η_in_HSE06": 0.93}, {"nucleus": "⁸⁹Y", "count": 2, "place_Å": "5.17 2.32 2.66", "from_the_nearest_atom_with_the_most_spin_Å": 5.85, "neighbours": "6 O at 2.19 to 2.35 Å", "spin_on_each_atom": {"HSE06": 0.003, "DD-PBE0": 0.003, "r²SCAN": 0.003, "PBEsol": 0.004}, "spin_in_its_sphere_in_HSE06": {"s": 0.001, "p": 0.001, "d": 0.003}, "isotropic_a_MHz": {"HSE06": -4.06, "DD-PBE0": -4.03, "r²SCAN": -4.7, "PBEsol": -5.33}, "axial_b_MHz": {"HSE06": -0.2, "DD-PBE0": -0.21, "r²SCAN": -0.23, "PBEsol": -0.23}, "principal_values_in_HSE06_MHz": [-4.46, -3.88, -3.82], "axis_of_b_in_HSE06": "0.73 0.21 0.65"}, {"nucleus": "⁸⁹Y", "count": 2, "place_Å": "-0.20 2.37 -2.71", "from_the_nearest_atom_with_the_most_spin_Å": 3.67, "neighbours": "6 O at 2.15 to 2.36 Å", "spin_on_each_atom": {"HSE06": 0.005, "DD-PBE0": 0.004, "r²SCAN": 0.005, "PBEsol": 0.006}, "spin_in_its_sphere_in_HSE06": {"s": 0.001, "p": 0.004, "d": 0.006, "f": 0.001}, "isotropic_a_MHz": {"HSE06": -2.8, "DD-PBE0": -2.82, "r²SCAN": -3.23, "PBEsol": -3.15}, "axial_b_MHz": {"HSE06": -0.83, "DD-PBE0": -0.83, "r²SCAN": -0.91, "PBEsol": -0.96}, "principal_values_in_HSE06_MHz": [-4.45, -1.98, -1.96], "axis_of_b_in_HSE06": "0.86 -0.36 0.37"}], "agreement_between_methods": {"about": "Each is against HSE06. The overlap is 1 − Σ|s − s′|/Σ(|s| + |s′|) over all atoms, and is 1 where their spins are the same. The counts and the mean are over the shells above that have a principal value of 5 MHz or more in HSE06, and the mean is of the changes' sizes, in the principal value whose axis lies nearest to that of HSE06's largest. DD-PBE0 has nearly HSE06's share of exact exchange in this host, so their agreement is little test.", "DD-PBE0": {"overlap_of_the_atoms'_spins": 1.0, "shells_with_the_same_sign_of_a": "6 of 6", "same_strongest_shell": true, "mean_change_in_the_largest_principal_value_percent": 1}, "r²SCAN": {"overlap_of_the_atoms'_spins": 0.98, "shells_with_the_same_sign_of_a": "6 of 6", "same_strongest_shell": true, "mean_change_in_the_largest_principal_value_percent": 13}, "PBEsol": {"overlap_of_the_atoms'_spins": 0.96, "shells_with_the_same_sign_of_a": "6 of 6", "same_strongest_shell": true, "mean_change_in_the_largest_principal_value_percent": 10}}, "host_crystal": {"space_group": "Ia-3", "primitive_cell_Å": ["5.3045 5.3045 5.3045", "5.3045 -5.3045 -5.3045", "-5.3045 5.3045 -5.3045"], "supercell_matrix": [[-1, 1, 0], [0, -1, 1], [1, 2, 1]], "nearest_image_Å": 15}, "run_times": ["a rough start in PBEsol or PBEsol+U, an HSE06 relaxation, and the couplings in HSE06 and then in the three other methods, in VASP (160 atoms): 7,127 s on 32 vCPUs (AMD EPYC)."]}